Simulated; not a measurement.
{"fragment": "cyclo[C(CCH2)CHCHCHCH]", "formula": "C7H6", "face": "CsCl-type RuSi(110)", "about": "Part of a network of reactions for the thermal atomic layer deposition of RuSi on itself. The slab was cut from the crystal at rev-vdW-DF2's lattice (a = 2.931 Å), and is 6.3 Å thick, with its lowest 50% of atoms held and Ru and Si outermost. In rev-vdW-DF2 it had the lowest surface energy of 8 endings of 5 low-index faces that aren't polar, each in its smallest cell, at chemical potentials midway between those of the film's equilibria with its two neighbouring solids. In rev-vdW-DF2's tests of this slab with Cl, CO and an adatom, a finer k-mesh than the energies' moved an energy of adsorption by up to 0.03 eV (1.5%), a wider cell (where the site was the same) by 0.02 eV (1.1%), and more held layers by 0.04 eV (2.2%), where the percentages are of those energies' mean size. The film is taken to be this form of the crystal, though it may grow in another, or be amorphous.", "method": "Plane-wave PAW DFT. rev-vdW-DF2 made the structures and vibrations, from starts that learned potentials proposed, and r²SCAN+rVV10, optB88-vdW and RPBE are single points on those structures. optB88-vdW is close kin to rev-vdW-DF2, so their agreement shows little, and RPBE has no dispersion, so it binds large fragments too weakly. A star marks what is adsorbed. Each fragment is alone in its cell on a clean face, where a film that grows is crowded and rough. Energies are electronic, with no zero-point energy unless they say so. The slab is Ru32Si32, with its lowest 32 atoms held, in a cell of 0.97 nm² by 22.5 Å, with a dipole correction. Its k-mesh is 2×2 shifted for structures and 3×3 for energies, which are extrapolated from a Gaussian smearing of 0.2 eV. Each energy had a search for lower electronic states. rev-vdW-DF2's also tested for a magnet, and the other methods have spin only where it found one. Free molecules and solids were relaxed in rev-vdW-DF2 too, in cells and meshes of their own, and each method has one cutoff for them and the slab. Atoms count as bonded within 1.22 times the sum of their covalent radii plus 0.1 Å, and hollows of different stacking aren't told apart. Wavenumbers are with the slab held still, so by the reduced mass the stretch of a bond to one of its atoms is too low, by up to about half where that atom is much the lighter.", "search": "The learned potential PET-MAD relaxed 112 starts, which were made by docking it at random sites. It then tried 96 changes to the lowest. Another learned potential relaxed 144 more starts. DFT relaxed 4 of the proposed structures.", "known_errors": ["Against 9 binding energies of H, O and small molecules on Ru, Rh and Ir, derived from measurements, the mean absolute error was 0.33 eV (29% of the mean size) in rev-vdW-DF2, 0.49 (43%) in r²SCAN+rVV10, 0.33 (29%) in optB88-vdW and 0.29 (25%) in RPBE. In rev-vdW-DF2, all of them were too strong. RPBE's error is mostly that of NH₃ and two alkanes, which it binds too weakly or not at all. In rev-vdW-DF2, 7 differences between them of over 0.2 eV (0.61 on average) were 25% off, and 100% had the right sign. So rev-vdW-DF2 missed our pass mark (0.2 eV and 25%, with differences under 50% off and 85% right in sign). Trends between faces are barely tested. No measured case had a halogen, a precursor or a large ligand, or was on Mo or a compound.", "A random 75 early fragments were searched again, about three times as hard and from another seed. In rev-vdW-DF2 that found a state over 0.1 eV lower (3% of a mean formation energy) in 6 of them, by at most 0.8 eV. The larger ones among them had had about 50 to 65 starts on PET-MAD, where later ones have 112."], "first_starts_that_became_something_else_on_PET-MAD": {"cyclo[C(CCH2)CHCCHCH]* + H*": 2, "[CH2][C]1[C]2[CH][CH][CH][CH]12*": 1}, "adsorption_energy_eV": {"reaction": "cyclo[C(CCH2)CHCHCHCH](g) → cyclo[C(CCH2)CHCHCHCH]*", "rev-vdW-DF2": -2.6, "r²SCAN+rVV10": -2.88, "optB88-vdW": -2.35, "RPBE": -0.62, "range": "2.26 eV, 107% of their mean size (0.53 eV without RPBE)", "signs": "agree"}, "formation_energy_eV": {"reaction": "7 CH4(g) → cyclo[C(CCH2)CHCHCHCH]* + 11 H2(g)", "rev-vdW-DF2": 7.58, "r²SCAN+rVV10": 8.53, "optB88-vdW": 7.74, "RPBE": 10.22, "range": "2.64 eV, 31% of their mean size (0.95 eV without RPBE)", "signs": "agree"}, "desorption": {"about": "Whole, by detailed balance with an ideal gas, assuming that every collision sticks with no barrier, on 15 sites a nm². It may react sooner. The adsorbate's atoms vibrate harmonically on a rigid slab, with imaginary modes and those under 50 cm⁻¹ raised to that, which understates the entropy of what is loosely bound.", "°C": [200, 300, 400], "rev-vdW-DF2_zero_point_change_on_adsorbing_eV": 0.05, "free_energy_of_adsorption_at_10_Pa_eV": {"rev-vdW-DF2": [-1.03, -0.71, -0.38], "r²SCAN+rVV10": [-1.31, -0.99, -0.67], "optB88-vdW": [-0.78, -0.45, -0.13]}, "log10_rate_constant_per_s": {"rev-vdW-DF2": [-7.0, -2.3, 1.0], "r²SCAN+rVV10": [-10.1, -4.8, -1.2], "optB88-vdW": [-4.4, -0.1, 2.9], "range": [5.7, 4.7, 4.1]}, "unbound_at_this_structure_or_too_weakly_bound_for_a_rate_in": ["RPBE"]}, "in_rev-vdW-DF2": {"bonded": "C to 1 Ru (×5); C to 1 Ru and 1 Si; C to 1 Si", "bonds_to_the_slab_Å": {"C1–Ru(s)": [2.2], "C4–Si(s)": [1.9], "C4–Ru(s)": [2.42], "C5–Ru(s)": [2.2], "C6–Ru(s)": [2.27], "C8–Ru(s)": [2.4], "C10–Ru(s)": [2.35], "C12–Si(s)": [1.95]}, "own_bonds_Å": {"C1–C4": 1.45, "C4–C5": 1.45, "C5–C6": 1.44, "C6–C8": 1.47, "C8–C10": 1.41, "C5–C12": 1.51, "C10–C12": 1.5}, "bader_charge_e": -1.56, "bader_charges_e": {"C1": -0.14, "C4": -0.74, "C5": -0.09, "C6": -0.11, "C8": -0.1, "C10": -0.11, "C12": -0.53}, "work_function_eV": {"clean": 5.14, "with_it": 4.24}, "d_band_centre_of_the_bonded_atoms_when_clean_eV": -1.33, "largest_move_of_a_slab_atom_Å": 0.28, "wavenumbers_cm-1": "140 157 220 237 280 351 359 417 474 498 585 640 682 697 757 771 807 845 887 913 935 950 968 1028 1048 1095 1176 1191 1265 1297 1359 1396 1420 2980 2988 3045 3100 3106 3121", "poses_and_their_eV_above_it_on_the_structures_mesh": [["C to 1 Ru (×5); C to 1 Ru and 1 Si; C to 1 Si", 0.0], ["C to 1 Ru (×3); C to 1 Ru and 1 Si", 0.21], ["C to 1 Ru (×4); C to 2 Ru and 1 Si; C to 1 Si", 0.51]], "structure_Å": "C1 0.00 0.00 2.01; H2 -1.00 -0.25 2.38; H3 0.79 -0.37 2.68; C4 0.15 1.35 1.51; C5 1.19 2.28 1.89; C6 2.56 1.95 2.14; H7 2.94 1.01 2.53; C8 3.33 3.21 2.23; H9 4.33 3.27 2.65; C10 2.44 4.30 2.10; H11 2.64 5.29 2.51; C12 1.04 3.79 1.90; H13 0.28 4.18 2.58; Ru(s) 0.14 -0.69 -0.07; Si(s) -0.98 1.88 0.08; Ru(s) 2.00 1.61 -0.04; Ru(s) 3.47 4.08 0.00; Si(s) 0.83 4.22 0.01"}, "run_times": ["a search for a fragment's poses with the learned potential PET-MAD (77 atoms): 484 s on 16 vCPUs (Intel Xeon).", "relaxations with a learned potential, and not DFT (77 atoms): 26 s on one shared H100.", "rev-vdW-DF2 relaxation of a slab, 5 runs (64 to 77 atoms): 22 to 177 s each on 16 vCPUs (AMD EPYC, Intel Xeon).", "rev-vdW-DF2 single point on a slab, with a search for lower electronic states, 3 runs (64 to 77 atoms): 13 to 339 s each on 16 vCPUs (AMD EPYC, Intel Xeon).", "r²SCAN+rVV10 single point on a slab, with a search for lower electronic states, 2 runs (64 to 77 atoms): 57 to 82 s each on 16 vCPUs (AMD EPYC).", "optB88-vdW single point on a slab, with a search for lower electronic states, 2 runs (64 to 77 atoms): 24 to 25 s each on 16 vCPUs (AMD EPYC).", "RPBE single point on a slab, with a search for lower electronic states, 2 runs (64 to 77 atoms): 15 to 26 s each on 16 vCPUs (AMD EPYC).", "rev-vdW-DF2 force constants of an adsorbate by finite differences in the DFT code, 3 runs (77 atoms): 235 to 684 s each on 16 vCPUs (AMD EPYC, Intel Xeon)."]}